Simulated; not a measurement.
{"formula": "C17H16O5", "space_group": "P-1", "property": "relaxed structure and formation energy", "method": {"name": "r²SCAN+rVV10", "program": "dft", "known_error": "On molecular and organic crystals with hydrogen in our tests, none with a Hubbard U, it put 14 formation energies 0.1 eV per atom below their measured enthalpies, and made volumes 5% too small, on average. Its competing phases and elements may have used any of our builds. Put on one zero, their energies agreed within 0.13 meV per atom in nine of ten, but about one magnetic run in fifty ended in another state."}, "notes": ["The hull is built from a list of measured and predicted phases of these elements, in the same method. Most of those were relaxed by a learned potential and then loosely by DFT, which in a few left the potential's cell as it was.", "The formation energy leaves out zero-point energy, which matters with so much hydrogen.", "The cohesive energy is relative to free atoms, and not to free molecules.", "An organic compound can lie far above the hull and still keep, since its bonds change only over high barriers.", "The groups are judged by their atoms' distances, and leave out bonds to metals.", "A label such as C1 counts that element's sites, in the structure's order.", "The formation energy is relative to graphite, H₂ molecules and O₂ molecules.", "Our list of phases has no other structure of this formula, so none was compared."], "caution": "Some of these results are doubtful; see the notes after them.", "values": {"formation_energy_eV_per_atom": -0.197, "energy_above_hull_meV_per_atom": 275, "cohesive_energy_eV_per_atom": 5.0, "band_gap_eV": 1.94, "gap_is_direct": false, "least_direct_gap_eV": 1.96, "density_g_per_cm3": 1.46, "volume_Å3_per_atom": 8.97, "magnetic_order": "none", "covalent_groups_of_non_metals_per_formula_unit": {"C17H16O5": 1}, "dimensions_of_bonding": 0, "is_polar": false, "nearest_neighbours_Å": {"C–H": 1.08, "C–O": 1.22, "C–C": 1.35}, "neighbours": {"C1, C11 and C12": "3 H at 1.08 to 1.09 Å and 1 O at 1.43 to 1.45 Å", "C2, C3, C5, C13 and C16": "1 O at 1.22 to 1.35 Å and 2 C at 1.36 to 1.50 Å", "C4, C6, C9, C10, C14, C15 and C17": "1 H at 1.08 to 1.09 Å and 2 C at 1.35 to 1.45 Å (C–C–C 120 to 127°)", "C7 and C8": "3 C at 1.38 to 1.47 Å", "H1, H2, H3, H4, H5, H6, H7, H8, H9, H10, H11, H12, H13, H14, H15 and H16": "1 C at 1.08 to 1.09 Å", "O1 and O5": "1 C at 1.22 to 1.23 Å", "O2, O3 and O4": "2 C at 1.32 to 1.45 Å (114 to 122° apart)"}, "lowest_mixture_of_other_formulas": [{"formula": "C", "share_of_atoms": 0.408}, {"formula": "H2O", "space_group": "R-3", "share_of_atoms": 0.395, "formation_energy_eV_per_atom": -1.067, "structure_is_from": "the Materials Project"}, {"formula": "CH4", "space_group": "I-43m", "share_of_atoms": 0.197, "formation_energy_eV_per_atom": -0.258, "structure_is_from": "the Materials Project"}], "energy_above_that_mixture_meV_per_atom": 275}, "structure": {"cell": {"a": 7.408, "b": 7.778, "c": 13.381, "alpha": 81.07, "beta": 88.71, "gamma": 63.7}, "sites": [["C", "2i", 0.1732, 0.2325, 0.4953], ["C", "2i", 0.1654, 0.3113, 0.7635], ["C", "2i", 0.2199, 0.1807, 0.9543], ["C", "2i", 0.244, 0.0394, 0.1322], ["C", "2i", 0.206, 0.2112, 0.6728], ["C", "2i", 0.2337, 0.0255, 0.0333], ["C", "2i", 0.2306, 0.1606, 0.8531], ["C", "2i", 0.2652, 0.8924, 0.218], ["C", "2i", 0.2648, 0.7147, 0.2099], ["C", "2i", 0.2927, 0.9279, 0.3149], ["C", "2i", 0.2434, 0.7422, 0.6727], ["C", "2i", 0.2696, 0.4707, 0.9408], ["C", "2i", 0.2747, 0.0167, 0.7033], ["C", "2i", 0.2907, 0.5789, 0.2954], ["C", "2i", 0.318, 0.7921, 0.4006], ["C", "2i", 0.3015, -0.0261, 0.8158], ["C", "2i", 0.3161, 0.6173, 0.391], ["H", "2i", 0.0854, 0.1502, 0.5059], ["H", "2i", 0.0806, 0.8232, 0.6762], ["H", "2i", 0.1077, 0.3507, 0.4319], ["H", "2i", 0.2418, 0.1716, 0.1504], ["H", "2i", 0.1469, 0.6018, 0.9013], ["H", "2i", 0.2425, 0.6832, 0.1363], ["H", "2i", 0.2944, 0.0647, 0.3213], ["H", "2i", 0.2404, 0.897, 0.0085], ["H", "2i", 0.2908, 0.4425, 0.2873], ["H", "2i", 0.3826, 0.4009, 0.8878], ["H", "2i", 0.3394, 0.8225, 0.4747], ["H", "2i", 0.33, 0.1365, 0.4834], ["H", "2i", 0.3093, 0.6523, 0.7451], ["H", "2i", 0.2787, 0.6526, 0.6135], ["H", "2i", 0.3348, 0.5108, 0.4578], ["H", "2i", 0.3392, 0.5025, 1.0016], ["O", "2i", 0.0768, 0.4883, 0.7567], ["O", "2i", 0.1928, 0.3408, 0.9894], ["O", "2i", 0.1639, 0.3227, 0.5827], ["O", "2i", 0.3288, 0.8776, 0.6447], ["O", "2i", 0.3793, 0.8085, 0.864]], "relaxed_in": "r²SCAN+rVV10", "before_relaxation": {"source": "a measured one from the Crystallography Open Database", "space_group": "P-1", "cell": {"a": 7.38, "b": 8.139, "c": 13.781, "alpha": 78.22, "beta": 87.91, "gamma": 68.28}, "sites": [["C", "2i", 0.1798, 0.2516, 0.4868], ["C", "2i", 0.1804, 0.3193, 0.7456], ["C", "2i", 0.2092, 0.1978, 0.9323], ["C", "2i", 0.2167, 0.0727, 0.1098], ["C", "2i", 0.2172, 0.2261, 0.6609], ["C", "2i", 0.2313, 0.0509, 0.0164], ["C", "2i", 0.2326, 0.1763, 0.837], ["C", "2i", 0.2412, 0.9321, 0.1986], ["C", "2i", 0.2549, 0.7584, 0.196], ["C", "2i", 0.2564, 0.971, 0.291], ["C", "2i", 0.2678, 0.7756, 0.6619], ["C", "2i", 0.273, 0.4617, 0.9391], ["C", "2i", 0.2821, 0.0457, 0.6935], ["C", "2i", 0.2836, 0.6287, 0.2824], ["C", "2i", 0.2865, 0.8412, 0.3768], ["C", "2i", 0.3, 0.0028, 0.8034], ["C", "2i", 0.2999, 0.671, 0.3727], ["H", "2i", 0.0815, 0.1995, 0.4942], ["H", "2i", 0.1279, 0.8259, 0.6552], ["H", "2i", 0.152, 0.3424, 0.4268], ["H", "2i", 0.188, 0.1894, 0.1195], ["H", "2i", 0.2111, 0.5743, 0.9602], ["H", "2i", 0.2446, 0.7286, 0.1354], ["H", "2i", 0.246, 0.0868, 0.2949], ["H", "2i", 0.2569, 0.9361, 0.0045], ["H", "2i", 0.2918, 0.513, 0.2794], ["H", "2i", 0.2969, 0.4849, 0.8697], ["H", "2i", 0.2978, 0.8697, 0.4377], ["H", "2i", 0.3053, 0.1591, 0.4836], ["H", "2i", 0.3075, 0.7125, 0.7291], ["H", "2i", 0.3185, 0.6931, 0.618], ["H", "2i", 0.3199, 0.5837, 0.4307], ["H", "2i", 0.3946, 0.3939, 0.9761], ["O", "2i", 0.1117, 0.4818, 0.7367], ["O", "2i", 0.1501, 0.3618, 0.956], ["O", "2i", 0.1808, 0.3324, 0.5703], ["O", "2i", 0.3419, 0.9182, 0.6373], ["O", "2i", 0.3657, 0.8498, 0.8533]]}}, "measured": ["The calculation began from the structure of COD 2205964 (Syah et al., Acta Crystallographica E, 2005, doi:10.1107/S1600536805012833)."], "notes_on_the_results": {"notes": ["DFT reaches this structure both by itself and after a learned potential has taken the relaxation's first steps. No distortion of lower symmetry was looked for, except any that an order of spins or orbitals brings, so the crystal may be unstable against one.", "The crystal's relaxation moved far from the starting structure.", "Its volume ends 9% smaller than in the measured structure from which it began. The calculation leaves out thermal and zero-point expansion.", "The strongest bonds, judged by their lengths, form separate C₁₇H₁₆O₅ groups, and the shortest contact between those is H–H at 2.27 Å. Between atoms other than H it is C–O at 2.85 Å.", "No moments survive from a start with parallel spins.", "The band gap is indirect, from the zone-boundary point k = (0, 0, 0.5) to the zone-boundary point k = (0.5, 0, −0.5). The least direct gap lies at Γ. Here k is in the reciprocal axes of the conventional cell.", "In our tests on crystals of molecules, so narrow a gap in r²SCAN+rVV10 was typically 25 to 40% narrower than HSE06's, which may itself be too narrow."]}, "run_times": {"relaxation_and_ground_state": ["The learned potential PET-MAD, first guess at the structure, which DFT may not use (76 atoms): 72 s on 4 vCPUs (AMD EPYC).", "r²SCAN+rVV10 single point, 2 runs (76 atoms, 18 k-points, spin-polarised): 21 to 25 s each on 16 vCPUs (Intel Xeon).", "r²SCAN+rVV10 relaxation, 5 runs (76 atoms): from 14 s (12 k-points, 2 steps) to 74 s (75 k-points, 2 steps) on 16 vCPUs (Intel Xeon), summing to 3.5 min.", "r²SCAN+rVV10 single point with band energies, 2 runs (76 atoms, 18 k-points): 37 s (bands at 96 k-points) and 45 s (bands at 67 k-points) on 16 vCPUs.", "Together these used 96 vCPU-minutes."]}}